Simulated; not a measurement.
{"title": "The residual resistivity of ZrSi2 (C49) with O between the sites, 5.9 for each 100 of all its sites", "composition, at.%": {"Zr": 31.5, "Si": 63.0, "O": 5.6}, "the perfect crystal": "ZrSi2 (C49), Cmcm (63)", "series": ["The residual resistivity of ZrSi2 (C49) with O between the sites", "The residual resistivity of ZrSi2 (C49) with defects, about 6 for each 100 of all the crystal's sites", "The residual resistivity of conductors with O between the sites, about 6 for each 100 of all the crystal's sites"], "method": "The Kubo–Greenwood formula, summed by our own script on the levels and velocities of plane-wave PAW DFT in VASP 6.6.1, in r²SCAN, PBEsol and LDA, all on structures that PBEsol relaxed at 520 eV on 2×2×2 k-points. Each method has one self-consistent run on each cell, on 8 other inequivalent k-points, at 400 eV, with a Gaussian smearing of 0.1 eV and the PBE PAW datasets O, Si and Zr_sv. The runs have no spin, and no moments were tried. A periodic cell conducts perfectly by itself, so each one's conductivity, as a mean over directions, was summed with an added scattering rate η of 0.1 to 0.5 eV (a Lorentzian's half width), and fitted to 1/(ρ + aη) + cη. The result is the cells' mean ρ, and the extrapolation is our own. The atoms are at rest, so it leaves out phonons, as well as grain boundaries, surfaces, spin–orbit coupling and localisation beyond the cell.", "structures found by": "Three supercells of different shapes each had 68 Zr and 136 Si sites. In each, 12 O atoms were put at random, but at least 2.45 Å apart, on images of one place. That place is the lowest that the learned potential PET-MAD found for a lone one, by relaxing it from 8 holes and points between neighbours. Each cell was shaken and relaxed on PET-MAD, and PBEsol then relaxed its atoms and its cell. The disorder is frozen in, and wasn't annealed. We didn't calculate whether the crystal would hold so much, or would hold it in this form, so a real film may instead have other defects, clusters or a second phase.", "our tests": "We compared about 680 of our results with about 3 defects for each 100 sites, in PBEsol, with the dilute limit by another method and program, which they needn't match exactly. In hosts with ample carriers, about 530 defects with no spin gave a median of 0.99 times that limit, with four fifths between 0.78 and 1.22 times, and all between 0.3 and 2.5. Another 70 weak scatterers, whose limit is under 5 µΩ·cm, gave 0.8 to 2.3 times, and 34 that were run with spin 0.2 to 1.9. In semimetals and other hosts with few carriers, 46 gave 0.1 to 3.3 times. That leaves out the cases that we call unresolved and ten whose guests lay in another place, and no larger amount was compared. The functionals share these errors, so their spread is no bound on them.", "lab check": "This method narrowly passed its lab check on crystals. r²SCAN (or PBEsol, for three with moments) was off by a factor of 1.32 on average, where our limit for passing is 1.35, against the measured residual resistivities of 21 crystals with 2 to 26% of vacancies or solutes. It gave 0.6 to 1.3 times the measured value, but 3.5 times for one nitride whose perfect crystal is unstable. It put in the right order all ten pairs that differ only in amount, and whose measured values differ by over 20%. None had interstitials or exchanged atoms, and none was of NiAl, TiN, Ru, Mo, Rh or Ir.", "results": {"r²SCAN": {"the residual resistivity, in µΩ·cm": 102, "the same from each cell alone, µΩ·cm": [113, 92.2, 102], "the same from η of 0.2 to 0.6 eV, µΩ·cm": 122, "the same for the perfect crystal, which should give zero, µΩ·cm": 5.4, "states at the Fermi level, per eV and atom": 0.23, "the perfect crystal's states there": 0.2}, "PBEsol": {"the residual resistivity, in µΩ·cm": 105, "the same from each cell alone, µΩ·cm": [112, 99.0, 104], "the same from η of 0.2 to 0.6 eV, µΩ·cm": 124, "the same for the perfect crystal, which should give zero, µΩ·cm": 6.1, "states at the Fermi level, per eV and atom": 0.25, "the perfect crystal's states there": 0.23}, "LDA": {"the residual resistivity, in µΩ·cm": 105, "the same from each cell alone, µΩ·cm": [111, 98.9, 104], "the same from η of 0.2 to 0.6 eV, µΩ·cm": 124, "the same for the perfect crystal, which should give zero, µΩ·cm": 6.3, "states at the Fermi level, per eV and atom": 0.25, "the perfect crystal's states there": 0.23}}, "the methods' range, as % of their mean": 3, "the resistivity over the number of defects for each 100 of all the sites, µΩ·cm": {"r²SCAN": 17, "PBEsol": 18, "LDA": 18}, "each element's rough share of the states at the Fermi level within the atoms' spheres, in r²SCAN, %": {"Zr": 67, "Si": 30, "O": 3}, "the relaxed cells, in PBEsol": {"density, g/cm³": 4.88, "the perfect crystal's density, g/cm³": 5.0, "swelling over the perfect crystal with as many sites, % by volume (unsure by 0.5 points or more)": 4.5, "a guest's mean number of host atoms within 1.25 times its distance from the second nearest": {"Si": 2.2, "Zr": 2.0}, "the largest principal strain of any cell against the perfect crystal, at equal volumes, % (unsure by up to 2 points)": 1.5, "rms move of the atoms from their sites, Å": 0.15, "shortest and typical distance from an atom of the first element to the nearest of the second, Å": {"O–O": [3.07, 3.76], "O–Zr": [2.08, 2.11], "O–Si": [1.65, 1.66], "Zr–Zr": [3.5, 3.6], "Zr–Si": [2.6, 2.69], "Si–Si": [2.32, 2.41]}}, "the first cell": {"vectors, Å": [[0.023, -14.965, -0.004], [3.736, -0.009, -14.635], [14.956, -0.022, 3.662]], "atoms, Å": [["O", 12.99, -2.54, -0.86], ["O", 9.27, -2.57, -0.89], ["O", 3.64, -4.95, -10.13], ["O", 3.68, -5.03, -6.33], ["O", 7.41, -4.99, -10.11], ["O", 5.54, -2.55, -0.9], ["O", 13.16, -12.53, -6.49], ["O", 1.92, -12.53, -2.72], ["O", 13.09, -2.46, -4.57], ["O", 14.9, -5.09, -10.09], ["O", 3.56, -10.12, -8.1], ["O", 2.03, -12.37, -6.55], ["Si", 5.64, -14.15, -11.93], ["Si", 5.59, -0.81, -13.74], ["Si", 5.6, -11.25, -13.73], ["Si", 5.66, -3.65, -12.03], ["Si", 3.74, -6.77, -4.55], ["Si", 3.76, -8.29, -6.36], ["Si", 4.08, -3.42, -6.39], ["Si", 3.86, -11.17, -4.55], ["Si", 3.74, -6.74, -0.9], ["Si", 3.76, -8.33, -2.73], ["Si", 3.72, -3.82, -2.79], ["Si", 3.81, -11.18, -0.88], ["Si", 7.45, -6.84, -11.9], ["Si", 7.48, -8.36, -13.72], ["Si", 7.48, -3.79, -13.68], ["Si", 7.51, -11.25, -11.94], ["Si", 5.66, -14.23, -8.23], ["Si", 5.64, -0.78, -10.09], ["Si", 5.71, -11.29, -10.14], ["Si", 5.74, -3.64, -8.19], ["Si", 5.7, -14.14, -4.58], ["Si", 5.66, -0.82, -6.36], ["Si", 5.67, -11.29, -6.31], ["Si", 5.73, -3.74, -4.51], ["Si", 5.65, -14.13, -0.92], ["Si", 5.65, -0.68, -2.76], ["Si", 5.59, -11.2, -2.76], ["Si", 6.09, -4.12, -0.92], ["Si", 9.37, -14.09, -11.89], ["Si", 5.61, -0.65, 0.93], ["Si", 5.61, -11.22, 0.9], ["Si", 9.44, -3.71, -11.96], ["Si", 7.47, -6.84, -8.23], ["Si", 7.47, -8.34, -10.06], ["Si", 7.83, -3.38, -10.08], ["Si", 7.54, -11.27, -8.25], ["Si", 7.47, -6.73, -4.6], ["Si", 7.47, -8.34, -6.41], ["Si", 7.56, -3.74, -6.39], ["Si", 7.51, -11.21, -4.56], ["Si", 7.47, -6.74, -0.89], ["Si", 7.47, -8.3, -2.75], ["Si", 7.54, -3.86, -2.83], ["Si", 7.49, -11.19, -0.9], ["Si", 11.16, -6.75, -11.88], ["Si", 7.47, -8.32, 0.93], ["Si", 7.53, -3.83, 1.02], ["Si", 11.22, -11.22, -11.89], ["Si", 9.37, -14.17, -8.24], ["Si", 9.38, -0.76, -10.08], ["Si", 9.34, -11.25, -10.08], ["Si", 9.43, -3.72, -8.19], ["Si", 9.35, -14.12, -4.58], ["Si", 9.35, -0.76, -6.38], ["Si", 9.31, -11.22, -6.4], ["Si", 9.39, -3.8, -4.58], ["Si", 9.35, -14.11, -0.91], ["Si", 9.32, -0.65, -2.75], ["Si", 9.32, -11.19, -2.72], ["Si", 9.83, -4.15, -0.88], ["Si", 13.09, -14.12, -11.86], ["Si", 9.33, -0.64, 0.94], ["Si", 9.32, -11.21, 0.92], ["Si", 13.06, -3.74, -11.93], ["Si", 11.17, -6.74, -8.24], ["Si", 11.17, -8.31, -10.07], ["Si", 11.28, -3.73, -10.06], ["Si", 11.14, -11.2, -8.29], ["Si", 11.2, -6.71, -4.61], ["Si", 11.19, -8.31, -6.42], ["Si", 11.2, -3.8, -6.44], ["Si", 11.12, -11.17, -4.55], ["Si", 11.2, -6.75, -0.88], ["Si", 11.19, -8.29, -2.74], ["Si", 11.18, -3.9, -2.84], ["Si", 11.18, -11.18, -0.91], ["Si", 14.93, -6.82, -11.87], ["Si", 11.19, -8.36, 0.93], ["Si", 11.26, -3.89, 1.06], ["Si", 14.92, -11.22, -11.87], ["Si", 13.1, -14.23, -8.27], ["Si", 13.08, -0.82, -10.09], ["Si", 13.06, -11.26, -10.06], ["Si", 13.02, -3.7, -8.22], ["Si", 13.08, -14.19, -4.56], ["Si", 13.06, -0.71, -6.41], ["Si", 12.79, -10.92, -6.42], ["Si", 13.06, -4.12, -4.59], ["Si", 13.07, -14.1, -0.91], ["Si", 13.07, -0.63, -2.71], ["Si", 12.98, -11.18, -2.74], ["Si", 13.41, -4.14, -0.86], ["Si", 13.07, -14.12, 2.76], ["Si", 13.08, -0.66, 0.93], ["Si", 12.99, -11.2, 0.96], ["Si", 13.2, -3.73, 2.73], ["Si", 14.93, -6.81, -8.24], ["Si", 14.95, -8.34, -10.06], ["Si", 15.22, -3.45, -10.06], ["Si", 15.02, -11.22, -8.28], ["Si", 14.9, -6.72, -4.61], ["Si", 14.89, -8.35, -6.43], ["Si", 15.07, -3.79, -6.45], ["Si", 14.92, -11.16, -4.64], ["Si", 14.95, -6.73, -0.88], ["Si", 14.91, -8.29, -2.74], ["Si", 15.11, -3.84, -2.73], ["Si", 14.78, -11.16, -0.88], ["Si", 14.99, -6.75, 2.78], ["Si", 14.94, -8.32, 0.94], ["Si", 15.07, -3.83, 0.96], ["Si", 14.88, -11.19, 2.78], ["Si", 16.85, -14.21, -8.25], ["Si", 16.8, -0.81, -10.09], ["Si", 16.8, -11.25, -10.05], ["Si", 16.86, -3.67, -8.25], ["Si", 16.88, -14.31, -4.59], ["Si", 16.84, -0.87, -6.43], ["Si", 16.73, -11.27, -6.46], ["Si", 16.72, -3.75, -4.59], ["Si", 1.87, -14.31, -4.57], ["Si", 1.89, -0.85, -6.39], ["Si", 16.33, -10.89, -2.72], ["Si", 1.87, -3.75, -4.48], ["Si", 1.86, -14.23, -0.92], ["Si", 1.85, -0.82, -2.73], ["Si", 1.59, -10.91, -2.74], ["Si", 1.97, -3.76, -0.9], ["Si", 3.74, -6.82, -11.93], ["Si", 3.74, -8.35, -13.73], ["Si", 3.81, -3.74, -13.72], ["Si", 3.75, -11.25, -11.9], ["Si", 3.73, -6.89, -8.23], ["Si", 3.73, -8.3, -10.1], ["Si", 4.23, -3.4, -10.1], ["Si", 4.23, -11.62, -8.26], ["Zr", 5.61, -5.94, -13.69], ["Zr", 5.6, -9.15, -11.89], ["Zr", 3.84, -13.48, -6.36], ["Zr", 3.79, -1.61, -4.51], ["Zr", 3.85, -13.39, -2.77], ["Zr", 3.7, -1.55, -0.92], ["Zr", 3.75, -13.37, 0.88], ["Zr", 7.52, -1.53, -11.95], ["Zr", 5.55, -5.92, -10.06], ["Zr", 5.63, -9.2, -8.22], ["Zr", 5.67, -5.88, -6.44], ["Zr", 5.64, -9.07, -4.57], ["Zr", 5.6, -5.97, -2.78], ["Zr", 5.63, -9.05, -0.9], ["Zr", 5.57, -5.96, 0.96], ["Zr", 9.34, -9.12, -11.9], ["Zr", 7.51, -13.42, -10.08], ["Zr", 7.53, -1.54, -8.21], ["Zr", 7.52, -13.4, -6.41], ["Zr", 7.52, -1.61, -4.53], ["Zr", 7.5, -13.32, -2.74], ["Zr", 7.45, -1.56, -0.9], ["Zr", 7.49, -13.33, 0.93], ["Zr", 11.22, -1.56, -11.94], ["Zr", 9.37, -5.92, -10.07], ["Zr", 9.33, -9.11, -8.24], ["Zr", 9.32, -5.93, -6.44], ["Zr", 9.32, -9.05, -4.58], ["Zr", 9.33, -6.01, -2.77], ["Zr", 9.33, -9.05, -0.91], ["Zr", 9.34, -6.0, 0.99], ["Zr", 13.05, -9.1, -11.88], ["Zr", 11.24, -13.39, -10.05], ["Zr", 11.22, -1.57, -8.21], ["Zr", 11.16, -13.36, -6.41], ["Zr", 11.14, -1.6, -4.52], ["Zr", 11.2, -13.3, -2.76], ["Zr", 11.15, -1.57, -0.91], ["Zr", 11.2, -13.32, 0.94], ["Zr", 11.21, -1.58, 2.69], ["Zr", 12.96, -5.97, -10.06], ["Zr", 13.05, -9.1, -8.27], ["Zr", 13.08, -5.93, -6.48], ["Zr", 13.05, -9.06, -4.56], ["Zr", 13.1, -5.98, -2.74], ["Zr", 13.04, -9.04, -0.89], ["Zr", 13.09, -5.99, 1.01], ["Zr", 13.06, -9.08, 2.76], ["Zr", 14.95, -13.39, -10.05], ["Zr", 14.92, -1.58, -8.21], ["Zr", 15.07, -13.46, -6.39], ["Zr", 15.01, -1.59, -4.56], ["Zr", 14.95, -13.29, -2.76], ["Zr", 14.96, -1.66, -0.9], ["Zr", 14.88, -13.33, 0.92], ["Zr", 14.96, -1.61, 2.72], ["Zr", 16.9, -5.92, -10.03], ["Zr", 16.84, -9.13, -8.24], ["Zr", 16.76, -6.0, -6.42], ["Zr", 16.71, -9.02, -4.62], ["Zr", 1.8, -6.0, -6.43], ["Zr", 1.87, -9.04, -4.57], ["Zr", 1.89, -5.96, -2.73], ["Zr", 1.88, -9.06, -0.89], ["Zr", 3.75, -13.38, -13.75], ["Zr", 3.74, -1.53, -11.94], ["Zr", 3.75, -13.44, -10.09], ["Zr", 3.75, -1.57, -8.24]]}, "run_times": ["relaxations with the learned potential PET-MAD, and not DFT, 5 runs (55 to 216 atoms): 17 to 63 s each on 4 vCPUs (AMD EPYC, Intel Xeon).", "PBEsol relaxation, in VASP, 7 runs (204 to 216 atoms): 2,226 to 9,985 s each on 32 vCPUs (AMD EPYC, Intel Xeon).", "r²SCAN single point with optical matrix elements, in VASP, 6 runs (204 to 216 atoms): 1,376 to 4,526 s each on 32 vCPUs (AMD EPYC, Intel Xeon).", "PBEsol single point with optical matrix elements, in VASP, 6 runs (204 to 216 atoms): 1,674 to 2,919 s each on 32 vCPUs (AMD EPYC, Intel Xeon).", "LDA single point with optical matrix elements, in VASP, 6 runs (204 to 216 atoms): 1,351 to 3,148 s each on 32 vCPUs (AMD EPYC, Intel Xeon)."]}